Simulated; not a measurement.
{"fragment": "H", "formula": "H", "covered_by": "C*, 17 in the cell, or 12.1 a nm²", "face": "Al₃Ti(110)", "about": "Part of a network of reactions for the thermal atomic layer deposition of Al3Ti on itself. The slab was cut from the crystal at rev-vdW-DF2's lattice (a = 3.833, c = 8.610 Å), and is 8.1 Å thick, with its lowest 57% of atoms held and Al outermost. In rev-vdW-DF2 it had the lowest surface energy of 23 endings of 9 low-index faces that aren't polar, each in its smallest cell, at chemical potentials midway between those of the film's equilibria with its two neighbouring solids. In rev-vdW-DF2's tests of this slab with Cl, CO and an adatom, a finer k-mesh than the energies' moved an energy of adsorption by up to 0.03 eV (1.9%), a wider cell (where the site was the same) by 0.007 eV (0.5%), and more held layers by 0.07 eV (4.5%), where the percentages are of those energies' mean size.", "method": "Plane-wave PAW DFT in our DFT code. rev-vdW-DF2 made the structures and vibrations, from starts that learned potentials proposed, and r²SCAN+rVV10, optB88-vdW and RPBE are single points on those structures. optB88-vdW is close kin to rev-vdW-DF2, so their agreement shows little. RPBE has no dispersion, so it binds large fragments too weakly, to the slab and to each other. A star marks what is adsorbed. Energies are electronic, with no zero-point energy unless they say so. PET-MAD ran with D3 dispersion. The slab is Al66Ti18, with its lowest 48 atoms held, in a cell of 1.40 nm² by 22.5 Å, with a dipole correction. Its k-mesh is 2×2 shifted for structures and 3×3 shifted for energies, which are extrapolated from a Gaussian smearing of 0.2 eV. Each energy had a search for lower electronic states. rev-vdW-DF2's also tested for a magnet, and the other methods have spin only where it found one. In a bond or a structure the slab's atoms are marked (s) and the layer's (l), and z is from the slab's highest atom under the layer alone. Atoms count as bonded within 1.22 times the sum of their covalent radii plus 0.1 Å, and hollows of different stacking aren't told apart. Wavenumbers are with the slab held still, so by the reduced mass the stretch of a bond to one of its atoms is too low, by up to about half where that atom is much the lighter. The layer is held still too, so the stretch of a heavy atom's bond to one of its light atoms can be several times too low. The layer's copies are spectators, and whatever the equation names is added to them. Every structure has that same count, which stay whole on the slab but are arranged anew, and its energy is taken against the layer alone, as its own search arranged it, which needn't be the lowest way. What is added can squeeze the spectators into the rest of a small cell, which can cost more than on a wide face at this coverage. Only a metal atom that is added, bare or in a complex, may bond to spectators, and not if one of its ligands is their like. Any other bond to one counts as another species, and so as another step. Whether such a layer would form, or last at a process's temperature, isn't tested here.", "the_layer_alone_in_rev-vdW-DF2": {"copies_by_their_bonds": {"C to 4 Al and 1 Ti": 8, "C to 3 Al and 1 Ti": 6, "C to 4 Al and 2 Ti": 2, "C to 3 Al and 2 Ti": 1}, "copies_under_a_slab_atom": 11, "it_rebuilds_the_face": "It moves atoms of the slab by up to about 1.6 Å."}, "known_errors": ["Against 9 binding energies of H, O and small molecules on Ru, Rh and Ir, derived from measurements, the mean absolute error was 0.33 eV (29% of the mean size) in rev-vdW-DF2, 0.49 (43%) in r²SCAN+rVV10, 0.33 (29%) in optB88-vdW and 0.29 (25%) in RPBE. In rev-vdW-DF2, all of them were too strong. RPBE's error is mostly that of NH₃ and two alkanes, which it binds too weakly or not at all. In rev-vdW-DF2, 7 differences between them of over 0.2 eV (0.61 on average) were 25% off, and 100% had the right sign. So rev-vdW-DF2 missed our pass mark (0.2 eV and 25%, with differences under 50% off and 85% right in sign). Trends between faces are barely tested. No measured case had a halogen, a precursor or a large ligand, or was on Mo or a compound.", "That check is of clean faces. Among spectators only two values were checked, water's binding among O on Ru and CO's barrier to burning among O on Rh (with 0.44 of a layer, against the measured 0.5), and the mean absolute error was 0.18 eV (20% of the mean size) in rev-vdW-DF2, 0.33 (37%) in r²SCAN+rVV10, 0.18 (21%) in optB88-vdW and 0.27 (30%) in RPBE. These are too few for a pass.", "A lower arrangement may exist. A fragment that is no step's reactant has seldom had such a start.", "Of 161 random states and tops on covered faces, a search twice as long from another seed found one lower by over 0.1 eV for 29 (18%), by 1.12 eV at most, and only a higher one for 25. It found one for 1 of the 2 that had none.", "In 14 random cases with no spin in the narrower cells, VASP's r²SCAN+rVV10 gave the saddles' heights over their two ends within 0.008 eV of this program's on average (1.0% of their mean size), and 0.04 eV at worst."], "search": "The learned potential PET-MAD relaxed 124 starts, and then 128 changes to the lowest. Some were set aside, as two spectators came within bonding distance (78 starts); one of the slab's atoms left its site (9 starts); it bonded to a spectator (4 starts). Another learned potential relaxed the lowest again. DFT relaxed 5 of the proposed structures.", "reaction": "0.5 H2(g) → H*", "its_energy_eV": {"covered": {"rev-vdW-DF2": -1.03, "r²SCAN+rVV10": -1.2, "optB88-vdW": -1.06, "RPBE": -0.97, "range": "0.23 eV, 22% of their mean size (0.17 eV without RPBE)", "signs": "agree"}, "clean": {"rev-vdW-DF2": -0.15, "r²SCAN+rVV10": -0.18, "optB88-vdW": -0.14, "RPBE": 0.01}}, "rise_from_the_clean_face_eV": {"rev-vdW-DF2": -0.88, "r²SCAN+rVV10": -1.02, "optB88-vdW": -0.93, "RPBE": -0.99, "range": "0.14 eV, 15% of their mean size (0.14 eV without RPBE)", "signs": "agree"}, "in_rev-vdW-DF2": {"bonded": "H to 2 Al", "bonded_on_the_clean_face": "H to 2 Al and 1 Ti", "bonds_to_the_slab_Å": {"H1–Al(s)": [1.72, 1.84]}, "bader_charge_e": "not given, as its basins were doubtful", "work_function_eV": {"the_layer_alone": 4.21, "with_it": 4.13}, "wavenumbers_cm-1": "654 1039 1375", "to_the_nearest_spectators_Å": ["H1–C(l) 2.73", "H1–C(l) 2.83", "H1–C(l) 3.22"], "structure_Å": "H1 0.00 0.00 0.48; Al(s) 1.14 0.04 -0.80; Al(s) -1.41 -0.39 -0.64; C(l) -0.27 0.29 -2.22; C(l) -0.88 -2.21 -1.04; C(l) 2.42 1.52 -0.99"}, "notes_on_the_results": {"doubts": ["H*, with the layer, moves an atom of the slab by about 1.5 Å, so it doesn't simply lie on the face as that was cut."]}, "run_times": ["a search for a fragment's layers with the learned potential PET-MAD (108 atoms): 3,898 s on 16 vCPUs (AMD EPYC).", "anneals by molecular dynamics, and relaxations with a learned potential, and not DFT (101 atoms): 121 s on one shared H100.", "relaxations with a learned potential, and not DFT, 2 runs (101 to 102 atoms): 2 s each on one shared H100.", "rev-vdW-DF2 relaxation of a slab in our DFT code, 10 runs (101 to 102 atoms): 52 to 209 s each on 16 vCPUs (AMD EPYC, Intel Xeon).", "rev-vdW-DF2 single point on a slab in our DFT code, with a search for lower electronic states, 5 runs (101 to 102 atoms): 32 to 219 s each on 16 vCPUs (AMD EPYC, Intel Xeon).", "a search for a fragment's poses with the learned potential PET-MAD (85 atoms): 64 s on 16 vCPUs (Intel Xeon).", "a search for a fragment's poses among spectators with the learned potential PET-MAD (102 atoms): 1,312 s on 16 vCPUs (AMD EPYC).", "r²SCAN+rVV10 single point on a slab in our DFT code, with a search for lower electronic states, 3 runs (101 to 102 atoms): 91 to 182 s each on 16 vCPUs (AMD EPYC, Intel Xeon).", "optB88-vdW single point on a slab in our DFT code, with a search for lower electronic states, 3 runs (101 to 102 atoms): 38 to 55 s each on 16 vCPUs (AMD EPYC, Intel Xeon).", "RPBE single point on a slab in our DFT code, with a search for lower electronic states, 3 runs (101 to 102 atoms): 31 to 79 s each on 16 vCPUs (AMD EPYC, Intel Xeon).", "rev-vdW-DF2 force constants of an adsorbate by finite differences in our DFT code (102 atoms): 73 s on 16 vCPUs (AMD EPYC)."]}